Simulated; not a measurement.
{"formula": "BaWO4", "space_group": "I4_1/a", "property": "surface energy and band edges", "of": {"face": "(1 1 0)", "termination": "O, with O at 1.00 Å beneath it as cut"}, "method": {"name": "r²SCAN on a slab, with HSE06 for the band edges that are marked so", "program": "dft", "known_error": "In our tests on ten faces, ionisation energies were on average 0.4 eV off in HSE06 and 0.8 in r²SCAN, and up to 1.1 and 1.7 too low (MgO), and seven faces' affinities 0.3 and 0.4 eV off on average, and up to 0.9 and 1.2; the surface energy is untested."}, "notes": ["The band edges are the crystal's own, and leave out the face's states in the gap.", "The cut isn't flat, but goes round some atoms.", "The cut breaks 15.8 Ba–O (2.75 to 2.79 Å) bonds per nm², for the two new faces together.", "The slab is bare and stoichiometric. A learned potential (PET-OMat) chose its cut and starting positions, from which r²SCAN relaxed it, with its middle held. A reconstruction may have been missed.", "The values leave out spin–orbit coupling.", "The remaining notes are on the crystal's structure and ground state.", "In a wide-gap oxide of Ti, V, Nb, Ta, Mo or W, the gap in r²SCAN is typically 0 to 15% below the measured edge of absorption, by our tests."], "structure": {"origin_choice": 2, "cell": {"a": 5.644, "c": 12.683}, "sites": [["Ba", "4a", 0, 0.25, 0.125], ["W", "4b", 0, 0.25, 0.625], ["O", "16f", 0.125, 0.0197, 0.7036]], "relaxed_in": "r²SCAN", "starting_structure": "a calculated one from the Materials Project", "slab": {"atoms": 60, "thickness_A": 20.0, "surface_cell": {"a": 7.49, "b": 7.49, "gamma": 115.6}}}, "values": {"surface_energy_J_per_m2": 0.64, "ionisation_energy_eV": 7.52, "electron_affinity_eV": 2.27, "ionisation_energy_hse06_eV": 8.29, "electron_affinity_hse06_eV": 1.95, "gap_at_face_eV": 4.67, "filled_surface_states_above_valence_top_eV": 0.59, "tensile_surface_stress_averaged_over_directions_N_per_m": 0.7, "outer_atoms_move_out_from_slab_middle_A": {"O": -0.14}}, "ground_state": {"method": "r²SCAN", "program": "dft", "energy_above_hull_meV_per_atom": 0, "magnetic_order": "none"}, "notes_on_the_results": {"notes": ["The remaining notes are on the crystal's structure and ground state.", "The crystal's relaxation began in space group C2/c with 12 atoms in the primitive cell, and ended within 0.03 Å of the higher symmetry of space group I4_1/a."]}, "run_times": {"this_property": ["The learned potential PET-OMat, first guess at the structure, which DFT may not use (12 atoms): 9 s on 4 vCPUs (AMD EPYC).", "The learned potential PET-OMat, screening and relaxations of candidate slabs, 3 runs (at most 128 atoms): from 77 s (1 face) to 12 min (14 faces) on 16 vCPUs, summing to 14 min.", "r²SCAN relaxation in a fixed cell, 6 runs (9 k-points, cell with vacuum): from 33 s (24 atoms, 5 steps) to 5.3 min (60 atoms, 7 steps) on 16 vCPUs, summing to 11 min.", "r²SCAN single point, 7 runs: from 5 s (12 atoms, 60 k-points) to 30 s (24 atoms, 16 k-points, cell with vacuum) on 4 vCPUs (AMD EPYC), summing to 1.7 min.", "r²SCAN single point, 5 runs (cell with vacuum): from 7 s (24 atoms, 12 k-points) to 32 s (60 atoms, 9 k-points) on 16 vCPUs (AMD EPYC), summing to 92 s.", "r²SCAN single point with band energies, 3 runs (cell with vacuum): from 24 s (36 atoms, 16 k-points, bands at 38 k-points) to 77 s (60 atoms, 9 k-points, bands at 20 k-points) on 16 vCPUs (AMD EPYC), summing to 2.1 min.", "r²SCAN single point with band energies (12 atoms, 32 k-points, bands at 1 k-point): 6 s on 4 vCPUs (AMD EPYC).", "HSE06 single point with band energies (12 atoms, 32 k-points, bands at 6 k-points): 41 s on 16 vCPUs (AMD EPYC).", "HSE06 single point, 3 runs (cell with vacuum): from 96 s (24 atoms, 9 k-points) to 16 min (36 atoms, 4 k-points) on 16 vCPUs (AMD EPYC), summing to 20 min.", "Together these used 13 vCPU-hours.", "These runs were for 3 cuts of its faces together."]}}